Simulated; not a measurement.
{"formula": "PdS", "space_group": "P4_2/mmc", "property": "orbital make-up of the electronic states", "method": {"name": "r²SCAN, with Löwdin's projections of the states", "program": "our DFT code", "known_error": "In our tests on 61 crystals, our DFT code and VASP agreed within 0.05 eV on a centre and 1 point on a share nine times in ten, but another choice of orbitals often changes a share by 10 to 60% of itself, and typically moves a centre by 0.1 eV, or by 0.3 for an early metal's d and 0.7 for a metal's p."}, "notes": ["Our DFT code projects the states on free atoms' orbitals, made orthogonal by Löwdin's method, and our own script averages over energy, so counts and shares are approximate.", "A shell's centre is the mean energy of the middle 80% of its filled states, over all its element's atoms, and its marks are the means around their 10% and 90% points. Its count includes its share of the bonds, so a formally empty shell has one too.", "Energies are from the Fermi level, and states are counted down to −12 eV, or −17 for S 3p. A shell may have gaps between its marks, so its centre is a mean and needn't be a level. Weight in a distant band can pull a mark far out, and the centre too.", "Densities of states are of both spins, and are converged to about 5%, except beside narrow peaks and in dips. Those at the Fermi level are averaged over about 0.1 eV, so beside a steep edge they take in its tail.", "The rest of the states lies in shells that aren't named, such as most elements' outer s, or in no orbital, as between the atoms. Most metals' empty p shells aren't projected on, so their neighbours' counts and shares take in part of that weight."], "caution": "The crystal's structure or ground state is in some doubt; see the notes after the results.", "structure": {"cell": {"a": 3.498, "c": 6.164}, "sites": [["Pd", "2c", 0, 0.5, 0], ["S", "2e", 0, 0, 0.25]], "relaxed_in": "r²SCAN", "starting_structure": "a calculated one from the Alexandria database"}, "values": {"filled_shells": {"Pd 4d": {"electrons_per_atom": 8.9, "centre_eV": -2.63, "lower_mark_eV": -5.4, "upper_mark_eV": -0.9}, "S 3p": {"electrons_per_atom": 4.5, "centre_eV": -3.74, "lower_mark_eV": -6.1, "upper_mark_eV": -0.8}}, "states_at_the_fermi_level_per_eV_per_atom": 0.065, "mean_states_per_eV_per_atom_in_ranges_from_the_fermi_level": {"−1.5 to 0 eV": 1.05, "−0.3 to 0 eV": 0.31, "0 to 0.3 eV": 0.032, "0 to 1.5 eV": 0.18}, "shares_at_the_fermi_level_percent": {"Pd 4d": 65, "S 3p": 22, "the rest": 13}, "states_at_the_fermi_level_per_eV_per_atom_of_its_element": {"Pd 4d": 0.084, "S 3p": 0.028}}, "ground_state": {"method": "r²SCAN", "program": "our DFT code", "energy_above_hull_meV_per_atom": 8, "magnetic_order": "none"}, "notes_on_the_results": {"notes": ["Within 1.5 eV of the Fermi level the density of states, per eV and atom and averaged over about 0.1 eV, is highest (1.63) at −1.20 eV. It stays above half of that from −2.78 to −0.48 eV, which reaches beyond those 1.5 eV. Within 1.5 eV of the Fermi level it is lowest (0.032) at +0.10 eV.", "The remaining notes are on the crystal's structure and ground state.", "The crystal lies 8 meV per atom above another structure of this formula, a measured one (COD 9013399) in space group P4_2/m.", "The ground state's bands, in r²SCAN, touch or overlap only slightly, and that functional can close a real gap."]}, "run_times": {"this_property": ["Our DFT code, r²SCAN single point with density of states (4 atoms, 600 k-points, 3,971-point k-mesh for the density of states): 21 s on 4 vCPUs (AMD EPYC)."]}}